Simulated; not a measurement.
{"material": "amorphous B₆₉N₃₁ at 2.935 g/cm³", "nominal_atomic_percent": {"B": 69.0, "N": 31.0}, "how_its_cells_were_made": "Learned potentials (NEPs) cooled 6 melts of about 100 atoms (starting temperature 4000 to 4600 K) at 8.8 to 40 K/ps, at the stated density. Of several coolings of each, the amorphous one of lowest energy was annealed by the learned potential PET-MAD. The amorphous ones were 6 from NEP89. VASP, in r²SCAN+rVV10 without spin, then relaxed each glass's atoms at 0 K. Springs hindered gas molecules from forming while it was hot. The density is an input. So fast a quench leaves far more dangling bonds than a real film has, and the composition may really crystallise or unmix.", "cell": "Number 2 of 6. One cell's values scatter about the glass's.", "atoms_in_the_cell": {"B": 69, "N": 31}, "structure": {"method": "A learned potential's quench, last relaxed in r²SCAN+rVV10 by our DFT code.", "cubic_cell_side_angstrom": 8.74, "positions_angstrom": {"B": [[3.26, 8.4, 0.99], [4.38, 5.09, 7.14], [0.2, 4.13, 5.44], [3.67, 0.41, 6.97], [4.42, 6.59, 5.17], [7.53, 0.12, 8.51], [6.56, 2.47, 0.1], [5.21, 5.93, 2.68], [2.87, 6.61, 3.21], [3.57, 8.51, 2.71], [5.76, 3.38, 2.32], [5.58, 7.37, 0.59], [5.94, 6.93, 7.24], [3.99, 1.06, 1.81], [2.0, 4.47, 6.6], [5.85, 4.86, 0.27], [8.64, 2.77, 8.12], [5.3, 0.1, 2.81], [2.16, 1.3, 7.12], [5.31, 0.91, 8.1], [2.72, 1.32, 4.33], [6.86, 1.2, 2.4], [3.42, 5.86, 0.74], [3.54, 7.52, 7.53], [6.88, 0.83, 5.36], [3.44, 3.4, 0.33], [3.15, 2.74, 4.96], [1.78, 3.58, 0.99], [2.48, 5.09, 5.03], [0.88, 0.54, 2.04], [8.23, 0.22, 2.95], [1.6, 2.33, 3.34], [4.48, 2.01, 0.45], [4.94, 4.23, 4.67], [2.5, 2.93, 6.59], [0.98, 6.08, 1.46], [7.84, 1.43, 4.1], [7.9, 6.24, 8.6], [6.83, 5.72, 4.87], [0.35, 2.53, 4.58], [5.3, 0.15, 4.6], [8.16, 3.11, 1.71], [7.55, 5.29, 2.31], [2.42, 0.38, 5.65], [4.08, 1.0, 5.29], [2.33, 0.93, 2.77], [4.95, 1.47, 6.65], [0.8, 3.98, 3.46], [1.58, 1.88, 5.55], [1.5, 5.73, 7.72], [6.7, 1.85, 6.68], [7.97, 0.12, 1.42], [0.4, 4.17, 7.15], [8.3, 6.85, 6.52], [4.25, 2.86, 1.82], [7.17, 7.51, 3.15], [1.0, 8.11, 7.75], [6.09, 1.54, 3.94], [6.58, 7.96, 5.09], [1.8, 0.41, 0.67], [4.19, 2.83, 6.33], [3.55, 2.12, 7.69], [2.03, 8.0, 2.29], [3.35, 4.08, 2.75], [1.93, 7.55, 5.64], [8.11, 8.49, 4.61], [7.39, 3.45, 4.18], [0.42, 6.36, 4.03], [6.46, 3.59, 6.68]], "N": [[8.68, 5.61, 7.45], [1.42, 6.69, 2.78], [7.39, 4.4, 5.38], [6.85, 2.48, 1.59], [1.02, 5.04, 4.47], [6.07, 4.88, 1.9], [2.02, 7.14, 7.21], [3.98, 7.25, 0.3], [3.71, 5.66, 2.33], [7.69, 6.19, 3.58], [5.0, 4.08, 6.22], [6.33, 6.22, 8.54], [4.52, 6.54, 6.71], [8.36, 7.74, 7.85], [6.5, 3.78, 8.23], [6.87, 6.81, 6.03], [8.17, 3.97, 2.88], [1.93, 5.66, 0.49], [5.36, 5.69, 4.31], [4.18, 4.78, 8.6], [0.42, 3.06, 0.72], [0.39, 7.38, 5.21], [1.27, 0.72, 8.1], [7.54, 1.65, 8.0], [6.03, 8.4, 8.29], [5.9, 3.12, 3.87], [2.99, 6.57, 4.74], [5.83, 7.4, 2.25], [3.48, 4.06, 4.29], [8.34, 5.95, 1.23], [1.91, 3.64, 2.51]]}}, "density": {"method": "It's an input.", "g_per_cm3": 2.94}, "pressure": {"method": "The static pressure at that density, in r²SCAN+rVV10 by our DFT code.", "known_error": "It was within 1.5 GPa of VASP's in 19 films. It depends on the quench, and isn't a prediction of a deposited film's stress.", "gpa": 5.3}, "thermal_conductivity": {"method": "Calculated by the harmonic theory of Allen and Feldman, in r²SCAN+rVV10 without spin, by our plane-wave PAW DFT code. That relaxed the cell's atoms again at its volume, to 0.003 eV/Å, and found its force constants by perturbation theory, at 500 eV and the k-point (¼, ¼, ¼). They were interpolated to 4×4×4 wavevectors, with the long-ranged forces of the Born charges. A mode's diffusivity sums its couplings to the others by the heat flux, and we gave that sum's delta function a Gaussian's standard deviation of 2.5 meV, which is four spacings of the lower half of the modes. The modes have Bose–Einstein statistics, and the structure is frozen at every temperature. Anharmonicity, the long free paths of sound waves, any electrons' heat and a film's interfaces are left out.", "known_error": "It failed its check, and can read far too low. For 17 films of silicon nitride, silicon and carbon at room temperature, it gave a median 0.7 of the measured value, and 0.4 to 1.0 for eight in ten. It told them apart no better than one constant does. Hydrogenated silicon came out at a third of the measured value, and a bulk diamond-like carbon at under a tenth. Three carbon films read 0.8 to 1.5 at room temperature, and 0.4 to 0.9 at 100 K.", "cautions": ["Some of these results are doubtful; see the notes after them."], "at_300_k_w_per_m_k": 2.07, "along_x_y_and_z_at_300_k_w_per_m_k": [2.2, 1.85, 2.15], "by_temperature_w_per_m_k": {"100 K": 0.463, "150 K": 0.897, "200 K": 1.34, "250 K": 1.74, "300 K": 2.07, "400 K": 2.55, "500 K": 2.86, "600 K": 3.07}, "notes_on_the_results": {"cautions": ["In this cell, halving or doubling the Gaussian changes the value at 300 K by 10%.", "In this cell, halving or doubling the Gaussian changes the value at 100 K by 33%."]}}, "dielectric_response": {"method": "Perturbation theory in r²SCAN+rVV10 by our DFT code, on a shifted 2×2×2 mesh, with the ions' part from the harmonic modes at Γ. One soft mode can dominate that part in a cell.", "known_error": "These weren't checked against measurements, and defect levels in a quenched cell's gap can inflate them. In 16 cells the electronic constant was a median 7% above that of a method in VASP, and the static one 11%.", "electronic_dielectric_constant": 8.2, "static_dielectric_constant": 13.7, "mean_born_charges_e": {"B": 1.04, "N": -2.31}}, "run_times": ["r²SCAN+rVV10 relaxation, perturbation theory with a field and Allen–Feldman sums in our DFT code (100 atoms): 311 s on 16 vCPUs (AMD EPYC)."]}